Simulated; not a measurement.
{"material": "amorphous SiO₂/largely crystalline HfO₂ with an oxide layer of 50% Be and 50% Tm", "family": "dipole layers between amorphous silica and largely crystalline hafnia", "design": {"dopant": "Be", "codopant": "Tm", "share": 50}, "added_cations_1e14_per_cm2": {"Be": 3.63, "Tm": 3.63}, "method": "Learned potentials made this structure. NEP89 quenched the two films, and PET-MAD relaxed them, and then, with every mass set to 25 u, melted the middle of the stack at 5000 K, held it at 3200 K for 4.5 ps, cooled it to 1400 K in 9 ps and then to 100 K, and relaxed it. r²SCAN in our DFT code at 500 eV (PAW, Γ point, dipole correction) then relaxed it for up to 12 steps, towards 0.12 eV/Å. Atoms tagged 0 stayed where the potentials put them, and those tagged 2 moved as one body. The undoped stacks' and crystalline oxides' values were calculated beforehand in our DFT code, with the same PAW files. A threshold shift is the vacuum step of a blank, which is the same stack with a layer of HfO₂, less this stack's. The learned potential is poor for open 4f shells, so it melted Lu in place of Tm, and only the DFT relaxation tells the two apart. There Tm is trivalent, with its 4f electrons held in the core, so their levels are left out of the gap.", "check_against_measurements": "This method missed its check: for six elements, differences between mean shifts were 0.32 V off, where 0.25 was allowed and predicting no change gives 0.44. That supports a large change's direction, and not its size. The other quantities are unchecked. No measured shift was compared for Be. No measured shift was compared for Tm.", "limits": "There is no silicon channel, gate metal or fixed charge, and the layer was put at the interface by hand. The potentials have no explicit long-range electrostatics. PET-MAD's energies favour large dipoles more than r²SCAN's do, so it probably exaggerates differences between layers. The slab's free faces can set its gap. The melt's height is fixed by an assumed volume for each oxide, which the added thickness mostly repeats.", "note": "This is one small glass. Its step scatters from glass to glass by 0.6 to 1.2 V, depending on the layer, so only the mean of many is a prediction. A state's shares are as our DFT code divides it among the atoms, and another division would give other shares.", "caution": "Some of these results are doubtful; see the notes after them.", "zero_of_the_shifts": "The blank only adds HfO₂ to HfO₂, which should shift nothing, yet its vacuum step lies 0.26 ± 0.05 V from that of the stack with no layer, for an unknown cause. So the zero of these shifts is unsure by about that much, and those from the blank were mostly more negative than the measured ones. This layer's mean shift is negative from the blank and positive from the stack with no layer, so the calculation doesn't show which way it moves a threshold.", "threshold_shift_of_all_cells_V": {"mean": -0.06, "standard_error": 0.083, "cells": 127, "mean_from_the_stack_with_no_layer": 0.203}, "r2SCAN": {"vacuum_step_hafnia_less_silica_eV": -2.963, "slab_gap_eV": 2.922, "highest_filled_state_shares": {"O": 0.96, "Si": 0.03, "Hf": 0.0, "Be": 0.0, "Tm": 0.02}, "lowest_empty_state_shares": {"O": 0.4, "Si": 0.0, "Hf": 0.44, "Be": 0.01, "Tm": 0.16}, "threshold_shift_V": 1.937, "largest_force_left_eV_per_angstrom": 0.061, "dopants": {"Be": {"effective_coordination_number": 3.08, "oxygen_bond_angstrom": 1.557, "share_of_its_oxygens_on_Si": 0.33, "share_of_its_oxygens_on_Hf": 0.67}, "Tm": {"effective_coordination_number": 5.06, "oxygen_bond_angstrom": 2.2, "share_of_its_oxygens_on_Si": 0.33, "share_of_its_oxygens_on_Hf": 0.76}}, "Si_O_Si_bridges": 40, "oxygens_on_one_Si": 16, "O_O_bonds": 0}, "structure_from_the_learned_potentials": {"cell_angstrom": [10.5, 10.5, 28.0], "elements": "O Si O Si O O O O O O Si O Si O O O O Si O Si O O O Si O O Si O O O O Si Si Si O O Si O Si O O O O O O O Si Si Si O Si O Si Si O Si O O O O Si O Si Si O O O O O O Si O O Hf O O O O O O O Hf O O Hf O O Hf Hf Hf Hf O O O O O Hf O O O O O Hf O Hf Hf Hf O Hf O Hf Hf O O O Hf O Hf Hf O O O O Hf O O O O O O Hf O O Hf O O Hf O O Hf Hf O O O O O Be O Tm Be Tm O Tm O Be Be O O Tm O O O", "tags": "100011000101101101011011100110011111000111001110001001111000010000000100112112122211122211122211212112212121122112112112212212222112221121122211111111111111111111", "positions_angstrom": [[1.202, 3.106, 10.342], [8.499, 0.38, 6.298], [6.005, 5.307, 7.89], [9.253, 5.872, 6.833], [6.237, 1.832, 12.133], [6.909, 3.908, 9.908], [2.183, 1.842, 8.079], [8.112, 10.235, 7.741], [0.698, 2.908, 6.158], [6.82, 8.707, 8.968], [9.8, 2.844, 7.005], [6.517, 0.793, 9.756], [0.985, 1.83, 9.244], [5.594, 0.103, 7.272], [3.145, 4.023, 12.022], [4.884, 2.948, 14.219], [1.512, 9.627, 7.747], [9.413, 6.77, 15.66], [10.091, 1.973, 8.342], [8.114, 7.663, 9.323], [4.333, 4.119, 9.597], [7.318, 10.379, 5.286], [8.465, 0.456, 11.68], [4.101, 4.894, 11.0], [5.203, 8.498, 14.086], [7.854, 5.862, 6.001], [1.434, 7.113, 5.984], [6.451, 1.14, 14.759], [2.736, 8.509, 9.698], [1.994, 0.681, 5.718], [9.397, 4.352, 7.372], [6.93, 0.559, 11.331], [5.486, 1.619, 13.527], [1.676, 3.182, 11.911], [3.065, 6.715, 14.083], [9.175, 8.253, 16.18], [5.011, 2.874, 6.083], [5.503, 6.865, 5.783], [4.252, 7.87, 5.791], [9.584, 5.752, 16.969], [1.332, 7.639, 11.852], [0.863, 0.501, 10.083], [9.069, 6.907, 8.097], [4.816, 9.271, 5.075], [9.204, 8.418, 10.198], [0.836, 3.962, 13.112], [7.066, 5.109, 11.061], [2.5, 8.381, 8.139], [2.096, 2.129, 6.474], [8.59, 2.023, 6.276], [2.755, 7.757, 11.103], [5.71, 4.23, 5.502], [5.738, 3.947, 8.766], [6.602, 6.27, 15.815], [3.39, 6.319, 10.811], [4.837, 9.444, 12.861], [1.933, 1.657, 12.358], [1.685, 7.072, 7.603], [0.053, 6.23, 5.865], [9.991, 10.393, 5.992], [1.025, 9.971, 6.217], [5.527, 5.204, 11.697], [6.66, 10.376, 8.453], [6.28, 5.552, 6.289], [3.852, 8.416, 7.258], [5.303, 1.534, 5.201], [3.381, 3.003, 6.049], [5.571, 2.79, 7.628], [1.128, 8.597, 5.389], [2.291, 2.618, 14.878], [5.718, 0.02, 5.648], [2.946, 6.941, 5.298], [1.317, 5.372, 19.149], [3.04, 0.949, 18.628], [6.463, 9.196, 21.105], [5.332, 5.99, 14.899], [1.154, 0.269, 19.164], [6.461, 3.95, 21.107], [4.195, 4.021, 16.492], [8.214, 3.623, 22.918], [8.213, 8.875, 22.918], [4.711, 5.064, 21.4], [0.014, 1.535, 14.71], [8.277, 2.525, 19.094], [10.1, 6.662, 18.835], [9.962, 9.198, 21.102], [1.22, 1.181, 22.865], [8.212, 10.312, 21.392], [1.483, 7.982, 13.843], [5.053, 2.27, 16.259], [8.345, 3.952, 17.621], [9.965, 1.223, 20.911], [4.714, 1.181, 22.864], [2.959, 3.951, 21.107], [8.006, 6.187, 14.892], [2.395, 9.462, 15.075], [4.713, 10.311, 21.393], [4.768, 0.054, 19.392], [1.21, 3.621, 22.925], [0.117, 6.723, 14.613], [6.738, 5.172, 17.037], [6.462, 6.474, 20.915], [2.962, 7.727, 22.497], [8.18, 5.186, 19.246], [2.962, 2.474, 22.492], [1.764, 0.765, 14.082], [9.962, 2.477, 22.493], [9.953, 2.801, 17.119], [9.889, 1.248, 18.641], [1.208, 8.874, 22.919], [1.212, 5.062, 21.4], [7.973, 9.16, 17.52], [3.584, 0.891, 16.53], [2.965, 1.228, 20.905], [3.397, 9.303, 17.724], [2.769, 4.359, 17.944], [4.708, 3.621, 22.921], [6.37, 6.499, 18.75], [0.503, 3.511, 15.098], [9.965, 3.946, 21.106], [8.205, 1.184, 22.862], [8.239, 7.698, 18.853], [1.218, 6.434, 22.869], [1.211, 10.314, 21.392], [5.155, 8.028, 18.959], [2.967, 6.477, 20.913], [2.961, 9.202, 21.11], [9.962, 6.473, 20.915], [8.214, 6.433, 22.87], [4.434, 5.478, 18.994], [6.537, 1.331, 18.831], [6.46, 1.224, 20.906], [4.713, 8.871, 22.918], [6.463, 7.725, 22.497], [9.128, 0.293, 16.999], [0.627, 9.744, 13.253], [9.962, 7.73, 22.494], [1.755, 4.769, 16.228], [2.039, 2.646, 18.375], [6.46, 2.476, 22.49], [8.214, 5.063, 21.398], [4.712, 6.431, 22.875], [4.817, 2.314, 18.376], [7.026, 2.447, 16.941], [7.982, 4.808, 12.348], [6.587, 7.582, 16.779], [4.52, 7.182, 14.297], [4.308, 0.447, 13.397], [10.185, 9.839, 11.249], [3.193, 9.874, 16.31], [2.972, 7.547, 19.032], [3.572, 8.757, 12.111], [3.418, 4.551, 14.541], [8.257, 10.455, 19.265], [8.288, 4.737, 13.791], [4.977, 9.421, 18.26], [8.833, 3.722, 14.85], [6.239, 10.239, 17.504], [8.487, 1.582, 15.369], [0.928, 7.974, 18.629], [6.074, 9.763, 11.883], [7.454, 6.445, 10.238]]}, "structure_after_r2SCAN": {"cell_angstrom": [10.5, 10.5, 28.0], "elements": "O Si O Si O O O O O O Si O Si O O O O Si O Si O O O Si O O Si O O O O Si Si Si O O Si O Si O O O O O O O Si Si Si O Si O Si Si O Si O O O O Si O Si Si O O O O O O Si O O Hf O O O O O O O Hf O O Hf O O Hf Hf Hf Hf O O O O O Hf O O O O O Hf O Hf Hf Hf O Hf O Hf Hf O O O Hf O Hf Hf O O O O Hf O O O O O O Hf O O Hf O O Hf O O Hf Hf O O O O O Be O Tm Be Tm O Tm O Be Be O O Tm O O O", "tags": "100011000101101101011011100110011111000111001110001001111000010000000100112112122211122211122211212112212121122112112112212212222112221121122211111111111111111111", "positions_angstrom": [[1.198, 3.129, 10.296], [8.499, 0.38, 6.298], [6.005, 5.307, 7.89], [9.253, 5.872, 6.833], [6.158, 1.839, 11.973], [6.918, 3.877, 9.88], [2.183, 1.842, 8.079], [8.112, 10.235, 7.741], [0.698, 2.908, 6.158], [6.776, 8.696, 8.936], [9.8, 2.844, 7.005], [6.624, 0.788, 9.753], [0.985, 1.838, 9.22], [5.594, 0.103, 7.272], [3.157, 4.037, 11.978], [4.838, 2.913, 14.038], [1.512, 9.627, 7.747], [9.47, 6.641, 15.391], [10.091, 1.973, 8.342], [8.073, 7.658, 9.283], [4.327, 4.087, 9.576], [7.318, 10.379, 5.286], [8.437, 0.477, 11.891], [4.119, 4.892, 10.951], [5.198, 8.499, 14.062], [7.854, 5.862, 6.001], [1.434, 7.113, 5.984], [6.366, 1.062, 14.532], [2.771, 8.554, 9.682], [1.994, 0.681, 5.718], [9.397, 4.352, 7.372], [6.948, 0.543, 11.327], [5.389, 1.588, 13.333], [1.7, 3.178, 11.84], [3.089, 6.691, 13.983], [9.269, 8.144, 15.867], [5.011, 2.874, 6.083], [5.503, 6.865, 5.783], [4.252, 7.87, 5.791], [9.659, 5.613, 16.677], [1.325, 7.603, 11.738], [0.854, 0.522, 10.077], [9.069, 6.907, 8.097], [4.816, 9.271, 5.075], [9.103, 8.471, 10.182], [0.878, 3.931, 13.061], [7.079, 5.078, 11.011], [2.5, 8.381, 8.139], [2.096, 2.129, 6.474], [8.59, 2.023, 6.276], [2.764, 7.724, 11.028], [5.71, 4.23, 5.502], [5.738, 3.947, 8.766], [6.662, 6.151, 15.564], [3.394, 6.297, 10.709], [4.832, 9.4, 12.802], [2.009, 1.658, 12.274], [1.685, 7.072, 7.603], [0.053, 6.23, 5.865], [9.991, 10.393, 5.992], [1.025, 9.971, 6.217], [5.539, 5.205, 11.653], [6.66, 10.376, 8.453], [6.28, 5.552, 6.289], [3.852, 8.416, 7.258], [5.303, 1.534, 5.201], [3.381, 3.003, 6.049], [5.571, 2.79, 7.628], [1.128, 8.597, 5.389], [2.309, 2.535, 14.833], [5.718, 0.02, 5.648], [2.946, 6.941, 5.298], [1.423, 5.213, 18.914], [3.147, 0.76, 18.356], [6.586, 9.032, 20.805], [5.363, 5.924, 14.683], [1.26, 0.088, 18.881], [6.583, 3.786, 20.806], [4.28, 3.946, 16.302], [8.336, 3.46, 22.617], [8.336, 8.711, 22.618], [4.834, 4.9, 21.1], [0.059, 1.487, 14.521], [8.377, 2.35, 18.798], [10.222, 6.484, 18.535], [10.084, 9.034, 20.802], [1.342, 1.017, 22.565], [8.334, 10.149, 21.092], [1.491, 7.921, 13.711], [5.112, 2.189, 16.037], [8.428, 3.774, 17.3], [10.088, 1.059, 20.61], [4.836, 1.017, 22.564], [3.082, 3.787, 20.807], [8.059, 6.065, 14.641], [2.435, 9.369, 14.906], [4.836, 10.148, 21.092], [4.895, -0.121, 19.097], [1.333, 3.458, 22.625], [0.168, 6.549, 14.356], [6.811, 5.028, 16.756], [6.585, 6.31, 20.615], [3.084, 7.564, 22.196], [8.29, 5.009, 18.946], [3.084, 2.311, 22.192], [1.836, 0.709, 13.96], [10.085, 2.313, 22.193], [10.137, 2.731, 16.962], [10.01, 1.122, 18.336], [1.33, 8.711, 22.619], [1.335, 4.898, 21.099], [8.092, 9.015, 17.247], [3.681, 0.76, 16.269], [3.087, 1.064, 20.604], [3.53, 9.139, 17.45], [2.889, 4.18, 17.761], [4.83, 3.458, 22.62], [6.504, 6.335, 18.473], [0.55, 3.423, 15.033], [10.088, 3.783, 20.806], [8.328, 1.021, 22.562], [8.374, 7.532, 18.563], [1.341, 6.27, 22.568], [1.333, 10.15, 21.091], [5.264, 7.852, 18.676], [3.089, 6.314, 20.612], [3.083, 9.038, 20.81], [10.084, 6.309, 20.615], [8.336, 6.269, 22.57], [4.583, 5.293, 18.782], [6.663, 1.156, 18.524], [6.583, 1.06, 20.606], [4.836, 8.707, 22.618], [6.586, 7.561, 22.197], [9.18, 0.211, 16.696], [0.636, 9.702, 13.186], [10.085, 7.566, 22.194], [1.85, 4.722, 16.11], [2.148, 2.456, 18.129], [6.583, 2.312, 22.19], [8.337, 4.899, 21.097], [4.835, 6.267, 22.574], [4.917, 2.152, 18.139], [7.102, 2.276, 16.667], [8.002, 4.679, 12.261], [6.702, 7.45, 16.526], [4.541, 7.145, 14.173], [4.225, 0.404, 13.243], [10.164, 9.839, 11.222], [3.331, 9.742, 16.055], [3.095, 7.362, 18.72], [3.586, 8.666, 12.076], [3.407, 4.527, 14.388], [8.383, 10.284, 18.976], [8.325, 4.614, 13.69], [5.097, 9.244, 17.977], [8.808, 3.586, 14.789], [6.35, 10.054, 17.22], [8.492, 1.384, 14.964], [1.041, 7.795, 18.301], [6.081, 9.738, 11.848], [7.456, 6.432, 10.223]]}, "notes_on_the_results": {"known_limit": "Where our DFT code holds a lanthanide's 4f shell in the core, it uses pslibrary's PAW files with an added f projector. That projector was set by agreement with VASP, so a repeat in VASP isn't wholly independent. "}, "run_times": ["melt and quench of 2 cells with the learned potential PET-MAD, 64 runs (162 atoms): 2,083 to 5,245 s each on 4 vCPUs (AMD EPYC, Intel Xeon).", "r²SCAN relaxation in our DFT code, 128 runs (162 atoms): 116 to 1,040 s each on 16 vCPUs (AMD EPYC, Intel Xeon).", "HSE06 single point in our DFT code, 4 runs (162 atoms): 441 to 1,067 s each on 16 vCPUs (AMD EPYC, Intel Xeon)."]}